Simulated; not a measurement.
{"formula": "Sn4TeSe2S", "space_group": "P2/m", "property": "phonon spectrum", "method": {"name": "harmonic phonons by finite displacements in r²SCAN+rVV10", "program": "Our DFT code for the forces and phonopy 4.13 for the dynamical matrices, with our own scripts for the force constants, their interpolation and the sums", "known_error": "In our tests of r²SCAN, 11 of 136 crystals with a measured structure had an imaginary mode, and in 7 crystals whose lowest mode was at 20i to 73i cm⁻¹, VASP's lay within 9 cm⁻¹ of it. Those tests had phonopy's usual interpolation, and not this one, which hasn't been tested against measurement. It's least sure for the softest sound waves, which it can make too stiff or too soft, above all in layers, chains or molecules."}, "notes": ["The force constants are from frozen waves at 8 distinct wavevectors, on a superlattice that is at least 8 Å across.", "The electrons are smeared by 0.15 eV, which weakens any anomaly that comes from the Fermi surface.", "The zone's boundary is listed only where a wave doubles the cell.", "In a metal an imaginary mode can depend on the functional: in our test on a compound without moments, one of about 70i cm⁻¹ in r²SCAN was a real 75 in PBEsol.", "The k-points can move a metal's low modes far: in our tests a denser mesh raised one by half in one metal, and made a large imaginary one real in another.", "A negative frequency is an imaginary one.", "Wavevectors q are in the reciprocal axes of the conventional cell.", "The values leave out spin–orbit coupling."], "caution": "Some of these results are doubtful; see the notes after them.", "structure": {"cell": {"a": 7.373, "b": 4.268, "c": 7.39, "beta": 109.56}, "sites": [["Sn", "2m", 0.2615, 0, 0.751], ["Sn", "2n", 0.2651, 0.5, 0.2568], ["Te", "1a", 0, 0, 0], ["Se", "1f", 0, 0.5, 0.5], ["Se", "1g", 0.5, 0, 0.5], ["S", "1e", 0.5, 0.5, 0]], "relaxed_in": "r²SCAN+rVV10", "starting_structure": "a calculated one from the Alexandria database"}, "values": {"has_imaginary_modes": true, "most_imaginary_frequency_cm-1": -84, "most_imaginary_at": "q = (1/2, 1/2, 1/2)", "highest_frequency_cm-1": 185, "optical_frequencies_at_gamma_cm-1": [-81, -80, -75, 45, 47, 55, 56, 61, 61, 67, 81, 89, 90, 122, 125, 127, 130, 140, 147, 150, 160], "frequencies_at_zone_boundary_cm-1": {"q = (1/2, 1/2, 1/2)": [-84, -80, -70, 44, 48, 49, 49, 50, 63, 74, 81, 81, 84, 87, 89, 90, 122, 126, 127, 129, 142, 147, 152, 156], "q = (0, 1/2, 0)": [-81, -76, -44, 41, 53, 60, 60, 61, 72, 75, 78, 84, 90, 93, 97, 107, 109, 119, 125, 126, 130, 138, 142, 160], "q = (1/2, 0, 1/2)": [-74, -61, -40, 36, 37, 42, 44, 44, 51, 68, 79, 80, 83, 84, 94, 104, 107, 120, 123, 126, 131, 135, 158, 163], "q = (1/2, 1/2, 0)": [11, 24, 31, 33, 61, 63, 76, 78, 83, 87, 90, 92, 93, 99, 103, 106, 111, 115, 121, 121, 126, 139, 139, 151], "q = (1/2, 0, 0)": [16, 21, 26, 27, 57, 57, 68, 72, 72, 83, 84, 91, 94, 100, 105, 109, 112, 115, 124, 129, 130, 145, 157, 185], "q = (0, 1/2, 1/2)": [16, 20, 31, 32, 61, 62, 78, 79, 83, 83, 89, 91, 95, 102, 103, 104, 109, 116, 116, 117, 122, 141, 144, 151], "q = (0, 0, 1/2)": [18, 23, 25, 26, 57, 58, 68, 70, 77, 77, 86, 90, 91, 97, 110, 113, 116, 120, 124, 126, 126, 150, 162, 177]}, "dispersion_cm-1": {"(ζ, 0, 0)": {"ζ = 0": [-81, -80, -75, 0, 0, 0, 45, 47, 55, 56, 61, 61, 67, 81, 89, 90, 122, 125, 127, 130, 140, 147, 150, 160], "ζ = 1/8*": [-72, -70, -55, 16, 17, 22, 43, 46, 58, 59, 69, 71, 78, 84, 86, 88, 118, 124, 125, 127, 138, 142, 154, 166], "ζ = 1/4*": [-50, -45, 33, 34, 37, 42, 42, 51, 66, 71, 80, 81, 85, 85, 90, 107, 110, 115, 125, 126, 135, 137, 155, 177], "ζ = 3/8*": [-21, -17, 31, 36, 50, 50, 60, 73, 75, 76, 81, 87, 95, 100, 102, 102, 111, 118, 118, 130, 132, 144, 152, 184], "ζ = 1/2": [16, 21, 26, 27, 57, 57, 68, 72, 72, 83, 84, 91, 94, 100, 105, 109, 112, 115, 124, 129, 130, 145, 157, 185]}, "(0, ζ, 0)": {"ζ = 0": [-81, -80, -75, 0, 0, 0, 45, 47, 55, 56, 61, 61, 67, 81, 89, 90, 122, 125, 127, 130, 140, 147, 150, 160], "ζ = 1/8*": [-69, -58, -55, 17, 31, 40, 43, 46, 65, 72, 75, 77, 77, 81, 87, 89, 113, 120, 125, 126, 134, 142, 146, 153], "ζ = 1/4*": [-53, -21, 19, 23, 34, 61, 62, 74, 76, 78, 87, 89, 89, 90, 100, 103, 104, 108, 114, 120, 127, 131, 131, 146], "ζ = 3/8*": [-65, -57, -39, 36, 45, 65, 67, 67, 69, 79, 85, 90, 93, 95, 98, 102, 113, 115, 116, 124, 126, 131, 143, 149], "ζ = 1/2": [-81, -76, -44, 41, 53, 60, 60, 61, 72, 75, 78, 84, 90, 93, 97, 107, 109, 119, 125, 126, 130, 138, 142, 160]}, "(0, 0, ζ)": {"ζ = 0": [-81, -80, -75, 0, 0, 0, 45, 47, 55, 56, 61, 61, 67, 81, 89, 90, 122, 125, 127, 130, 140, 147, 150, 160], "ζ = 1/8*": [-72, -67, -59, 16, 17, 22, 43, 46, 58, 58, 69, 74, 75, 84, 86, 88, 118, 123, 126, 128, 138, 142, 157, 163], "ζ = 1/4*": [-50, -43, 32, 33, 39, 42, 43, 51, 66, 69, 80, 81, 85, 85, 92, 105, 111, 115, 125, 126, 135, 139, 158, 173], "ζ = 3/8*": [-21, -17, 32, 35, 50, 50, 61, 73, 74, 75, 81, 90, 93, 97, 102, 104, 111, 122, 122, 129, 130, 145, 156, 178], "ζ = 1/2": [18, 23, 25, 26, 57, 58, 68, 70, 77, 77, 86, 90, 91, 97, 110, 113, 116, 120, 124, 126, 126, 150, 162, 177]}}, "density_of_states": {"bin_width_cm-1": 10, "percent_of_modes": [0, 1, 2, 3, 5, 6, 8, 8, 9, 10, 9, 9, 8, 6, 4, 3, 1, 0, 0], "percent_imaginary": 8.4}, "mean_frequency_cm-1": null, "zero_point_energy_meV_per_atom": null, "vibrational_entropy_J_per_K_mol_atoms": null, "isochoric_heat_capacity_J_per_K_mol_atoms": null}, "ground_state": {"method": "r²SCAN+rVV10", "program": "our DFT code", "energy_above_hull_meV_per_atom": 74, "magnetic_order": "none"}, "notes_on_the_results": {"notes": ["For the interpolation, each force constant is shared among its pair's periodic images, with weights that fall as the seventh power of their distance, and the shares are then adjusted to meet Born and Huang's conditions of rotational invariance and zero stress. That leaves the modes at the superlattice's own wavevectors as they were calculated.", "The imaginary modes weren't calculated again with more k-points, although too few can make one where the bands are steep.", "There are imaginary modes at 4 of the 8 wavevectors that were calculated. The lowest calculated mode is 84i cm⁻¹ at q = (1/2, 1/2, 1/2). It has 48% of its kinetic energy on Sn, 29% on S and 22% on Se. S moves furthest. So the crystal, as calculated, would distort at 0 K, unless zero-point motion prevents it. Heat can make such a structure stable, which harmonic phonons can't show.", "The sums over the modes don't count as values, since they need every mode to be real. With every imaginary mode, which is 8.4% of all, taken as a real one of the same size, the sums over the zone give a mean frequency of 88 cm⁻¹, a zero-point energy of 16.4 meV per atom, and at 298 K an entropy of 49.6 and a heat capacity of 24.5 J/(K·mol of atoms).", "It's calculated as a metal, without LO–TO splitting, so if the real crystal has a gap, the top of each band of modes may be too low.", "The dispersion's lines are in the reciprocal axes of the conventional cell, and run from Γ up to the wave that doubles the primitive cell. A point with * is interpolated, which is least sure for the lowest branches, and can make a real mode imaginary, or an imaginary one real. On a superlattice under 10 Å across, a low mode with * can be off by half or more, as one was in our test of HfVGe."]}, "run_times": {"this_property": ["Our DFT code, r²SCAN+rVV10 single point, 77 runs: from 8 s (8 atoms, 384 k-points) to 1.8 min (16 atoms, 192 k-points) on 16 vCPUs, summing to 58 min.", "phonopy, phonon spectrum and thermal properties from given force constants (8 atoms): 1 s on 4 vCPUs (AMD EPYC).", "phonopy, phonon spectrum and thermal properties from given force constants (8 atoms): 2 s on 1 vCPU (Intel Xeon).", "phonopy, phonon density of states from given force constants (8 atoms): 1 s on 1 vCPU (Intel Xeon).", "phonopy, phonon dispersion from given force constants (8 atoms): 1 s on 1 vCPU (Intel Xeon).", "Together these used 16 vCPU-hours."]}}